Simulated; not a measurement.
{"formula": "CaAgVO4", "space_group": "Pnma", "property": "quasiparticle band gap", "method": {"name": "G₀W₀ from r²SCAN with the DFT code's correction for the incomplete basis, without phonons or spin–orbit coupling, but for the values that name the coupling", "program": "The DFT code, with the basis correction from", "known_error": "In our tests on 28 compounds of Ti, V or Cr, G₀W₀ from r²SCAN with the basis correction and the self-energy's diagonal alone missed 9 measured band gaps by 0.3 eV on average (by 6% in the median) and by 0.9 at worst, and was too wide in 7 and too narrow in 2. It lay from 0.27 eV below to 2.61 eV above the 19 measured optical gaps, which excitons can lower, and differed from them by 32% in the median. Spin–orbit coupling was included in 24 of those tests."}, "notes": ["For the gap with spin–orbit coupling, each band edge is moved as the coupling moves it in r²SCAN.", "Excitons absorb light below this gap: by some tens of meV in a covalent semiconductor, by up to several tenths of an eV in an oxide, and by 1 to 4 eV where molecular ions or separate groups, such as NO₂⁻ or VO₄³⁻, hold them.", "Coordinates of k are in the reciprocal axes of the conventional cell."], "structure": {"cell": {"a": 7.035, "b": 5.896, "c": 9.346}, "sites": [["Ag", "4c", 0.2166, 0.25, 0.062], ["Ca", "4c", 0.4988, 0.25, 0.7651], ["V", "4c", 0.2417, 0.25, 0.3967], ["O", "4c", 0.0316, 0.25, 0.4844], ["O", "4c", 0.4191, 0.25, 0.5207], ["O", "8d", 0.2434, 0.509, 0.79]], "relaxed_in": "r²SCAN", "starting_structure": "a calculated one from the Materials Cloud three-dimensional crystals database, as copied in the data set Massive Atomic Diversity"}, "values": {"band_gap_eV": 4.38, "gap_type": "indirect", "valence_top_at": "near k = (0.35, 0, 0)", "conduction_bottom_at": "near k = (0, 0, 0.33)", "least_direct_gap_eV": 4.61, "least_direct_gap_at": "Γ", "numerical_error_eV": 0.25, "quasiparticle_weight_at_valence_top": 0.75, "quasiparticle_weight_at_conduction_bottom": 0.76, "gap_between_the_same_states_in_r²SCAN_eV": 2.51, "gap_between_the_same_states_with_bare_exchange_eV": 14.2, "band_gap_with_spin_orbit_eV": 4.35, "least_direct_gap_with_spin_orbit_eV": 4.58}, "ground_state": {"method": "r²SCAN", "program": "dft", "energy_above_hull_meV_per_atom": 0, "band_gap_eV": 2.51, "magnetic_order": "none"}, "notes_on_the_results": {"notes": ["On 16 k-points, with the screening and the empty bands cut off at 100 eV, G₀W₀'s gap is an unconverged 4.27 eV between the final edge states. Extrapolating the mesh, from 8 and 16 points, changes that by 0.00 eV. The DFT code's own correction for the incomplete basis, taken from two further runs on that finer mesh, one without it and one with it and with the program's own choice of bands and screening cutoff, changes it by +0.12 eV. An edge lies between the mesh's points, where the correction is interpolated. The numerical error is about ±0.25 eV, mostly from the basis. The basis's share of that error isn't measured for this crystal, but is taken as 40% of the correction, and at least 0.25 eV.", "The compact d levels of Ag and V converge very slowly with the basis in GW, so where they form a band edge, the gap rests on the DFT code's correction for that basis, and may be off by a few tenths of an eV. Its accuracy isn't established for V, where the error may be larger.", "As is usual, this G₀W₀ takes only the self-energy's diagonal, and linearises the quasiparticle equation. The weights Z are from the runs without the basis correction.", "The DFT code gives the quasiparticle levels and their correction for the basis, and our own scripts extrapolate them in k-points and interpolate them onto a denser mesh of k-points."]}, "run_times": {"this_property": ["G₀W₀@r²SCAN quasiparticle energies with their ground state, 2 runs (28 atoms, 1,012 bands, 100 eV screening cutoff): 27 s (8 k-points) and 91 s (16 k-points) on 16 vCPUs (Intel Xeon).", "r²SCAN single point with band energies, 2 runs (28 atoms, 24 k-points): 29 s (bands at 2 k-points) and 31 s (bands at 4 k-points) on 4 vCPUs (Intel Xeon).", "G₀W₀@r²SCAN quasiparticle energies without the basis correction, with their ground state (28 atoms, 16 k-points, 1,012 bands, 100 eV screening cutoff): 8.4 min on 4 vCPUs (Intel Xeon).", "G₀W₀@r²SCAN quasiparticle energies with the basis correction, with their ground state (28 atoms, 16 k-points, 680 bands, 101 eV screening cutoff): 9.9 min on 4 vCPUs (Intel Xeon).", "r²SCAN+SOC single point with band energies (28 atoms, 24 k-points, with a search for the band edges over many further k-points): 45 s on 16 vCPUs (Intel Xeon).", "Together these used 2.0 vCPU-hours."]}}